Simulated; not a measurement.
{"formula": "Mg4Pd3As", "space_group": "R-3m", "property": "electric field gradients and quadrupole couplings", "method": {"name": "r²SCAN", "program": "dft", "known_error": "In our tests on 74 crystals, 83 quadrupole couplings of various elements lay typically 10% from the measured ones, and within 25% four times in five, though small ones can be far off."}, "notes": ["The gradients are for atoms at rest. Vzz is the tensor's principal value of largest size. A coupling is the size of eQVzz/h, for the isotope's tabulated quadrupole moment Q (Stone, IAEA, INDC(NDS)-0833, 2021). A site's number counts its element's sites in the structure's order."], "caution": "Some of these results are doubtful; see the notes after them.", "values": {"sites": {"Mg1": {"Vzz_1e21_V_per_m2": -0.33, "asymmetry": 0.0, "isotope": "25Mg", "quadrupole_coupling_size_MHz": 1.58, "highest_NQR_line_MHz": 0.475}, "Mg2": {"Vzz_1e21_V_per_m2": 0.66, "asymmetry": 0.0, "isotope": "25Mg", "quadrupole_coupling_size_MHz": 3.16, "highest_NQR_line_MHz": 0.948}, "Pd1": {"Vzz_1e21_V_per_m2": null}, "Pd2": {"Vzz_1e21_V_per_m2": null}, "As": {"Vzz_1e21_V_per_m2": 2.79, "asymmetry": 0.0, "Vzz_axis": "along c (towards a neighbouring Mg)", "isotope": "75As", "quadrupole_coupling_size_MHz": 21.0, "highest_NQR_line_MHz": 10.5}}}, "structure": {"cell": {"a": 4.476, "c": 22.887}, "sites": [["Mg", "6c", 0, 0, 0.1199], ["Mg", "6c", 0, 0, 0.3727], ["Pd", "3a", 0, 0, 0], ["Pd", "6c", 0, 0, 0.2552], ["As", "3b", 0, 0, 0.5]], "relaxed_in": "r²SCAN", "starting_structure": "a calculated one from the Alexandria database"}, "ground_state": {"method": "r²SCAN", "program": "dft", "energy_above_hull_meV_per_atom": 112, "magnetic_order": "none"}, "notes_on_the_results": {"notes": ["In 10²¹ V/m², Vzz comes out as −2.83 (asymmetry 0.00) at Pd1 and +0.98 (asymmetry 0.00) at Pd2. That isn't given as a value, since it's what is left of large parts that cancel, on which our codes have disagreed.", "At As, a coarser mesh of k-points changes the gradient by 6%.", "By Löwdin's projections, As's p orbital along the axis of Vzz holds 1.48 electrons, and the two across it 1.53 each on average. These counts move charge from anions to cations, so they compare only between sites with like neighbours, and to about 0.03 electron. In our tests an imbalance of under 0.2 electron followed the gradient poorly.", "At Mg1 and Mg2, a coarser mesh of k-points may change the gradient by up to a quarter, or by 0.04 × 10²¹ V/m² where it is small."]}, "run_times": {"this_property": ["r²SCAN single point with electric field gradients (8 atoms, 2,916 k-points): 25 s on 16 vCPUs (Intel Xeon).", "r²SCAN single point with electric field gradients (8 atoms, 1,372 k-points): 36 s on 4 vCPUs (Intel Xeon).", "r²SCAN single point (8 atoms, 864 k-points): 11 s on 4 vCPUs (AMD EPYC).", "Together these used 9.8 vCPU-minutes."]}}